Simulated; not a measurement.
{"material": "Ce(111) on B-ended HfB₂(0001) (aluminium diboride structure)", "family": "metal films on borides", "design": {"metal": "Ce(111)", "substrate": "HfB2(0001):B"}, "interface": "Ce(111) on B-ended HfB₂(0001) (aluminium diboride structure)", "metal_structure": "fcc", "model": "A clean film on a clean face, at 0 K. It is strained to a common cell with at least six of its atoms to a layer, and never to a smaller one or a multiple of that, even where the two lattices match, so it usually meets the face at many different sites. The work of adhesion is the work to part them, or twice the metal's surface energy if that is less. The contact angle follows from it by the Young–Dupré equation.", "method": "r²SCAN+rVV10 with PAW at 450 eV, in the DFT code. The learned potential PET-MAD searched for the face's reconstruction and the film's placing, and DFT relaxed the lowest that it found, with the ceramic's lower half held and the film's outer layers rigid. There is no dipole correction. Each material's crystal and surface energy, and an insulator's band edges, were calculated once beforehand, and aren't among this design's timed runs.", "check_against_measurements": {"summary": "The work of adhesion was compared with published wetting, mostly read at second hand (Samsonov 1973, Passerone 2006 and 2007, and others). Nearly all is of liquid drops, whose works were divided by 0.78, the median ratio of the liquids' measured tensions to the calculated surface energies. On 18 pairs, changes were 1.21 J/m² off, against 1.36 for predicting none. All 18 were calculated to wet fully, though 13 were measured at over 90°, perhaps on oxidised faces. Each value is then twice the metal's surface energy, whatever the substrate. With one disputed pair, Cu on TiB₂, the method is no better than predicting no change. The height is unchecked. Those pairs are all on TiB₂, ZrB₂ and HfB₂, so the other borides are unchecked, as are films of Sb, Bi and compounds.", "properties": {"work of adhesion": {"bar": "missed, with an error in a change of 1.21 J/m² where at most 0.45 was allowed, and 55% of signs right where 80% were needed", "least_change_taken_as_resolved": "1.3 J/m²"}}}, "known_limit": "The work to part is the strained film's, while the metal's surface energy is the unstrained one. The contact angle, the cap on the work of adhesion and any interface energy therefore mix the two, and may be biased where the strain changes the film's area by over 5%, as it does in this cell. The size of that bias wasn't calculated.", "caution": "Some of these results are doubtful; see the notes after them.", "work_of_adhesion_J_per_m2": 2.87, "work_to_part_J_per_m2": 6.1, "work_to_part_before_sides_relax_J_per_m2": 6.51, "work_to_part_by_PET_MAD_J_per_m2": 5.29, "given_back_as_sides_relax_J_per_m2": {"film": 0.27, "ceramic": 0.13}, "contact_angle_degrees": 0, "metal_surface_energy_J_per_m2": 1.44, "ceramic_surface_energy_mean_of_both_faces_J_per_m2": 4.41, "first_layer_above_highest_ceramic_atom_angstrom": 2.03, "first_layer_to_nearest_ceramic_atom": {"Ce–Hf": {"least_angstrom": 3.74, "mean_angstrom": 3.76, "film_atoms": 7, "film_atoms_near_the_least": 7, "near_means_within_angstrom": 0.35}, "Ce–B": {"least_angstrom": 2.7, "mean_angstrom": 2.72, "film_atoms": 7, "film_atoms_near_the_least": 7, "near_means_within_angstrom": 0.35}}, "in_the_top_angstrom_of_a_cell_of_the_bare_face": "2 B", "area_angstrom2": 59.5, "film_principal_strains": [-0.0413, -0.0413], "angle_as_laid_between_film_shortest_in_plane_bond_and_face_shortest_repeat_degrees": 21.8, "k_mesh": [4, 4, 1], "structure_relaxed_by_PET_MAD": {"cell_angstrom": [[-7.831, 2.713, 0.0], [1.566, -8.138, 0.0], [0.0, 0.0, 30.389]], "elements": ["Hf", "Hf", "Hf", "Hf", "Hf", "Hf", "Hf", "B", "B", "B", "B", "B", "B", "B", "B", "B", "B", "B", "B", "B", "B", "Hf", "Hf", "Hf", "Hf", "Hf", "Hf", "Hf", "B", "B", "B", "B", "B", "B", "B", "B", "B", "B", "B", "B", "B", "B", "Hf", "Hf", "Hf", "Hf", "Hf", "Hf", "Hf", "B", "B", "B", "B", "B", "B", "B", "B", "B", "B", "B", "B", "B", "B", "Ce", "Ce", "Ce", "Ce", "Ce", "Ce", "Ce", "Ce", "Ce", "Ce", "Ce", "Ce", "Ce", "Ce", "Ce", "Ce", "Ce", "Ce", "Ce", "Ce", "Ce", "Ce", "Ce", "Ce", "Ce", "Ce", "Ce", "Ce"], "positions_angstrom": [[-3.132, -5.425, 5.5], [-4.698, -2.713, 5.5], [-6.264, 0.0, 5.5], [0.0, -5.425, 5.5], [-1.566, -2.713, 5.5], [-3.132, 0.0, 5.5], [-6.264, -5.425, 5.5], [-3.132, -3.617, 7.176], [-4.698, -0.904, 7.176], [-6.264, 1.808, 7.176], [0.001, -3.617, 7.176], [-1.566, -0.904, 7.176], [-1.566, -6.33, 7.176], [-6.264, -3.617, 7.176], [-1.567, -4.521, 7.176], [-3.133, -1.808, 7.176], [-4.699, 0.905, 7.176], [-6.265, -1.808, 7.176], [-0.0, -1.808, 7.176], [-0.0, -7.233, 7.176], [-4.699, -4.521, 7.176], [-3.132, -5.425, 8.914], [-4.698, -2.713, 8.914], [-6.265, 0.0, 8.914], [-0.0, -5.425, 8.914], [-1.566, -2.713, 8.914], [-3.132, 0.0, 8.914], [0.0, 0.0, 8.914], [-3.13, -3.618, 10.656], [-4.696, -0.905, 10.656], [-6.262, 1.808, 10.656], [0.002, -3.618, 10.656], [-1.564, -0.905, 10.655], [-1.564, -6.33, 10.657], [-6.263, -3.617, 10.656], [-1.564, -4.521, 10.656], [-3.13, -1.808, 10.655], [-4.696, 0.905, 10.656], [-6.263, -1.808, 10.655], [0.002, -1.808, 10.656], [0.002, -7.233, 10.656], [-4.696, -4.521, 10.656], [-3.128, -5.424, 12.396], [-4.694, -2.712, 12.392], [-6.261, 0.002, 12.391], [0.002, -5.423, 12.394], [-1.564, -2.711, 12.393], [-3.128, 0.002, 12.392], [0.003, 0.002, 12.392], [-3.124, -3.614, 14.123], [-4.695, -0.902, 14.117], [-6.259, 1.81, 14.117], [0.003, -3.616, 14.118], [-1.563, -0.9, 14.116], [-1.561, -6.328, 14.123], [-6.259, -3.617, 14.118], [-1.56, -4.518, 14.125], [-3.127, -1.808, 14.118], [-4.691, 0.906, 14.116], [-6.26, -1.805, 14.112], [0.007, -1.806, 14.118], [0.002, -7.233, 14.12], [-4.694, -4.517, 14.12], [-10.98, -2.69, 16.192], [-9.419, -5.448, 16.175], [-6.261, -5.431, 16.157], [-4.69, -8.136, 16.159], [-10.964, -8.117, 16.158], [-9.361, 0.036, 16.174], [-7.795, -2.73, 16.188], [-13.244, -1.391, 19.437], [-10.71, -3.092, 18.907], [-8.202, -5.258, 19.46], [-6.003, -7.1, 19.552], [-11.148, -6.488, 19.565], [-8.914, -8.278, 19.352], [-7.948, -2.359, 18.907], [-6.057, -2.393, 22.221], [-11.427, -1.618, 22.221], [-8.966, -3.556, 22.221], [-6.505, -5.493, 22.221], [-11.875, -4.718, 22.221], [-9.414, -6.656, 22.221], [-6.952, -8.594, 22.221], [-12.546, -3.039, 24.888], [-10.085, -4.977, 24.888], [-7.624, -6.914, 24.888], [-5.162, -8.852, 24.888], [-10.532, -8.077, 24.888], [-9.637, -1.876, 24.888], [-7.176, -3.814, 24.888]]}, "structure_relaxed_by_DFT": {"cell_angstrom": [[-7.831, 2.713, 0.0], [1.566, -8.138, 0.0], [0.0, 0.0, 30.389]], "elements": ["Hf", "Hf", "Hf", "Hf", "Hf", "Hf", "Hf", "B", "B", "B", "B", "B", "B", "B", "B", "B", "B", "B", "B", "B", "B", "Hf", "Hf", "Hf", "Hf", "Hf", "Hf", "Hf", "B", "B", "B", "B", "B", "B", "B", "B", "B", "B", "B", "B", "B", "B", "Hf", "Hf", "Hf", "Hf", "Hf", "Hf", "Hf", "B", "B", "B", "B", "B", "B", "B", "B", "B", "B", "B", "B", "B", "B", "Ce", "Ce", "Ce", "Ce", "Ce", "Ce", "Ce", "Ce", "Ce", "Ce", "Ce", "Ce", "Ce", "Ce", "Ce", "Ce", "Ce", "Ce", "Ce", "Ce", "Ce", "Ce", "Ce", "Ce", "Ce", "Ce", "Ce", "Ce"], "positions_angstrom": [[-3.132, -5.425, 5.5], [-4.698, -2.713, 5.5], [-6.264, 0.0, 5.5], [0.0, -5.425, 5.5], [-1.566, -2.713, 5.5], [-3.132, 0.0, 5.5], [-6.264, -5.425, 5.5], [-3.132, -3.617, 7.176], [-4.698, -0.904, 7.176], [-6.264, 1.808, 7.176], [0.001, -3.617, 7.176], [-1.566, -0.904, 7.176], [-1.566, -6.33, 7.176], [-6.264, -3.617, 7.176], [-1.567, -4.521, 7.176], [-3.133, -1.808, 7.176], [-4.699, 0.905, 7.176], [-6.265, -1.808, 7.176], [-0.0, -1.808, 7.176], [-0.0, -7.233, 7.176], [-4.699, -4.521, 7.176], [-3.132, -5.425, 8.914], [-4.698, -2.713, 8.914], [-6.265, 0.0, 8.914], [0.0, -5.425, 8.914], [-1.566, -2.713, 8.914], [-3.132, 0.0, 8.914], [0.0, 0.0, 8.914], [-3.132, -3.616, 10.654], [-4.698, -0.904, 10.654], [-6.264, 1.809, 10.654], [0.001, -3.616, 10.654], [-1.566, -0.904, 10.654], [-1.566, -6.329, 10.654], [-6.264, -3.616, 10.654], [-1.566, -4.52, 10.654], [-3.132, -1.808, 10.654], [-4.698, 0.905, 10.654], [-6.264, -1.808, 10.654], [0.0, -1.808, 10.654], [0.001, -7.234, 10.654], [-4.698, -4.521, 10.654], [-3.13, -5.424, 12.392], [-4.698, -2.712, 12.393], [-6.264, 0.001, 12.396], [-0.0, -5.424, 12.391], [-1.566, -2.714, 12.392], [-3.131, 0.003, 12.393], [0.002, 0.002, 12.394], [-3.131, -3.618, 14.114], [-4.697, -0.904, 14.119], [-6.261, 1.811, 14.114], [-0.001, -3.619, 14.116], [-1.567, -0.902, 14.112], [-1.564, -6.325, 14.118], [-6.264, -3.613, 14.116], [-1.565, -4.522, 14.119], [-3.132, -1.808, 14.112], [-4.695, 0.908, 14.116], [-6.265, -1.809, 14.118], [0.0, -1.807, 14.116], [0.0, -7.228, 14.114], [-4.695, -4.52, 14.116], [-10.969, -2.709, 16.177], [-9.396, -5.432, 16.136], [-6.27, -5.417, 16.134], [-4.697, -8.135, 16.132], [-10.953, -8.139, 16.153], [-9.393, 0.012, 16.13], [-7.822, -2.721, 16.18], [-13.282, -1.41, 19.394], [-10.817, -3.221, 19.057], [-8.244, -5.202, 19.388], [-5.86, -7.111, 19.367], [-11.232, -6.369, 19.41], [-8.666, -8.377, 19.393], [-7.845, -2.217, 19.057], [-6.077, -2.383, 22.132], [-11.447, -1.608, 22.132], [-8.986, -3.546, 22.132], [-6.524, -5.484, 22.132], [-11.894, -4.709, 22.132], [-9.433, -6.646, 22.132], [-6.972, -8.584, 22.132], [-12.565, -3.029, 24.799], [-10.104, -4.967, 24.799], [-7.643, -6.905, 24.799], [-5.182, -8.842, 24.799], [-10.552, -8.067, 24.799], [-9.657, -1.867, 24.799], [-7.196, -3.804, 24.799]]}, "work_of_adhesion_is_capped": "The calculated work to part is larger than the metal's own work of cohesion, so the work of adhesion is the latter. The work to part is the interface's, and a margin of under about 0.1 J/m² doesn't settle which would break first.", "notes_on_the_results": {"warnings": ["The first layer's atoms have moved sideways against one another by 1.1 Å in rms, so that layer has turned or rearranged under the rest of the film, and the results are for that structure. In PET-MAD this placing takes 5.29 J/m² to part, against a median of 5.29 for all 16."]}, "run_times": ["search of a film's placings with PET-MAD (91 atoms): 81 s on 16 vCPUs (AMD EPYC).", "r²SCAN+rVV10 relaxation of a slab, 3 runs (28 to 91 atoms): 1,264 to 4,268 s each on 16 vCPUs (AMD EPYC, Intel Xeon).", "r²SCAN+rVV10 relaxation of a slab, 2 runs (63 atoms): 32 to 174 s each on 16 vCPUs (AMD EPYC)."]}